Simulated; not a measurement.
{"formula": "V6Ru5Rh", "space_group": "C2/m", "property": "magnetic ground state among collinear orders", "method": {"name": "r²SCAN", "program": "dft", "known_error": "On metals of V to Ni other than oxides and halides in our tests, it told rightly whether a magnet has a net moment or is an antiferromagnet in 82 of 96, made strong magnets' net moments 14% too large on average, and gave moments to 13 of 22 that have no magnetic order. Its competing phases and elements may have used any of our builds. Put on one zero, their energies agreed within 0.13 meV per atom in nine of ten, but about one magnetic run in fifty ended in another state."}, "notes": ["The moments are spins alone, and a site's is that within a sphere whose radius is about 0.4 of its atom's shortest bond.", "A label such as V1 counts that element's sites, in the structure's order.", "Plain r²SCAN's moments in the antiferromagnetic metals that we tested were about right where the measured ones are large, but 1 to 2 μB too high where those are about 2 μB or less. Plain r²SCAN also gives moments, small or large, to many metals that have no magnetic order."], "caution": "Some of these results are doubtful; see the notes after them.", "structure": {"cell": {"a": 13.298, "b": 5.769, "c": 4.339, "beta": 103.83}, "sites": [["V", "4g", 0, 0.2466, 0], ["V", "8j", 0.1773, 0.2495, 0.632], ["Ru", "2c", 0, 0, 0.5], ["Ru", "4i", 0.157, 0, 0.1118], ["Ru", "4i", 0.3445, 0, 0.888], ["Rh", "2d", 0, 0.5, 0.5]], "relaxed_in": "r²SCAN", "starting_structure": "a calculated one from the Alexandria database"}, "values": {"magnetic_order": "antiferromagnetic", "kind_of_order_is_decided_in_this_method": true, "net_moment_μB_per_formula_unit": 0.0, "site_moments_μB": {"V1": [0.1, -0.1], "V2": [0.67, -0.67], "Ru2": [0.07, -0.07], "Ru3": [0.08, -0.08]}, "list_of_orders": [{"order": "the ground state's order (spins opposed in none of the V2–V2 pairs at 2.89 Å, all at 3.32 Å and all at 4.58 Å)", "energy_meV_per_magnetic_atom": -3.7}, {"order": "parallel spins (0.5 μB on V)", "energy_meV_per_magnetic_atom": 0}, {"order": "spins opposed in all of the V2–V2 pairs at 2.89 Å, all at 3.32 Å and all at 4.58 Å", "energy_meV_per_magnetic_atom": 1.0}, {"order": "spins opposed in half of the V2–V2 pairs at 2.89 Å, none at 3.32 Å and none at 4.58 Å", "energy_meV_per_magnetic_atom": 7.9}]}, "ground_state": {"method": "r²SCAN", "program": "dft", "energy_above_hull_meV_per_atom": 27}, "notes_on_the_results": {"notes": ["By their coarse meshes of k-points, the list's energies can be several meV off.", "Spins are parallel out to 2.88 Å, and opposed in all of the V2–V2 pairs at 3.31 Å and in none at 3.80 Å.", "This is the lowest state found from 32 collinear starts. The list's distances and energies, per magnetic atom, are from rougher runs with fewer k-points, on the structure relaxed from parallel spins. With the two compared states relaxed and with the full k-points, this state lies 5.4 meV per magnetic atom below parallel spins. The list leaves out further states, from +10.2 up. The atoms that count as magnetic here are 2/3 of the V."]}}